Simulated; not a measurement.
{"formula": "CsKPdCl6", "space_group": "P312", "property": "relaxed structure and formation energy", "method": {"name": "r²SCAN+rVV10", "program": "dft"}, "notes": ["A learned potential took the relaxation's first steps, and DFT finished it. No distortion of lower symmetry was looked for, except any that an order of spins or orbitals brings, so the crystal may be unstable against one.", "The hull is built from a list of measured and predicted phases of these elements, in the same method. Most of those were relaxed by a learned potential and then loosely by DFT, which in a few left the potential's cell as it was.", "In our tests the cohesive energies of 22 transition metals missed by 0.4 eV per atom on average, and a compound carries its elements' errors in proportion.", "The formation energy is relative to bcc Cs, bcc K, fcc Pd (ferromagnetic in r²SCAN+rVV10, unlike the real metal; the moments lower that metal by about 10 meV per Pd atom) and Cl₂ molecules.", "Our list of phases has no other structure of this formula, so none was compared.", "In our tests on compounds of Rh, Ir, Pd, Pt or Au with oxygen or a halogen, the gap in r²SCAN+rVV10 was typically 30 to 50% narrower than HSE06's, which may itself be too wide."], "structure": {"cell": {"a": 7.36, "c": 6.611}, "sites": [["Cs", "1a", 0, 0, 0], ["K", "1d", "1/3", "2/3", 0.5], ["Pd", "1f", "2/3", "1/3", 0.5], ["Cl", "6l", 0.4114, 0.0749, 0.7057]], "relaxed_in": "r²SCAN+rVV10", "before_relaxation": {"source": "a calculated one from the Alexandria database", "space_group": "P312", "cell": {"a": 7.462, "c": 7.033}, "sites": [["Cs", "1a", 0, 0, 0], ["K", "1d", "1/3", "2/3", 0.5], ["Pd", "1f", "2/3", "1/3", 0.5], ["Cl", "6l", 0.411, 0.0763, 0.6954]]}}, "values": {"formation_energy_eV_per_atom": -1.36, "energy_above_hull_meV_per_atom": 139, "cohesive_energy_eV_per_atom": 2.92, "band_gap_eV": 1.88, "gap_is_direct": false, "least_direct_gap_eV": 1.9, "density_g_per_cm3": 2.63, "volume_Å3_per_atom": 34.46, "magnetic_order": "none", "dimensions_of_bonding": 3, "is_polar": false, "nearest_neighbours_Å": {"Pd–Cl": 2.33, "K–Cl": 3.08, "Cs–Cl": 3.4}, "neighbours": {"Cs": "6 Cl at 3.40 Å [CsCl₆ octahedron, angles 79 to 102°]", "K": "6 Cl at 3.08 Å", "Pd": "6 Cl at 2.33 Å [PdCl₆ octahedron]", "Cl": "1 Pd at 2.33 Å, 1 K at 3.08 Å and 1 Cs at 3.40 Å"}, "lowest_mixture_of_other_formulas": [{"formula": "Cs2PdCl6", "space_group": "Fm-3m", "share_of_atoms": 0.5, "formation_energy_eV_per_atom": -1.532, "structure_is_from": "the Materials Project"}, {"formula": "K2PdCl6", "space_group": "Fm-3m", "share_of_atoms": 0.5, "formation_energy_eV_per_atom": -1.465, "structure_is_from": "the Materials Project"}], "energy_above_that_mixture_meV_per_atom": 139}, "notes_on_the_results": {"notes": ["No moments survive from a start with parallel spins.", "The band gap is indirect, from M to a point near k = (0.67, −0.33, 0.1). At their nearest, the two edges' k-points lie 0.30 Å⁻¹ apart. The least direct gap lies at a point near k = (0.67, −0.33, 0.06). Here k is in the reciprocal axes of the conventional cell."], "on_the_method": {"known_error": "On compounds with a large volume per atom in our tests, it missed measured formation enthalpies by 0.06 eV per atom and volumes by 1.7% on average. Its competing phases and elements may have used any of our builds. Put on one zero, their energies agreed within 0.13 meV per atom in nine of ten, but about one magnetic run in fifty ended in another state."}}, "run_times": {"relaxation_and_ground_state": ["The learned potential PET-MAD, first guess at the structure, which DFT may not use (9 atoms): 12 s on 4 vCPUs (Intel Xeon).", "r²SCAN+rVV10 single point, 2 runs (9 atoms): 15 s (150 k-points) and 16 s (36 k-points, spin-polarised) on 4 vCPUs (Intel Xeon).", "r²SCAN+rVV10 relaxation (9 atoms, 36 k-points, 6 steps): 25 s on 4 vCPUs (Intel Xeon).", "r²SCAN+rVV10 single point with band energies, 2 runs (9 atoms, 36 k-points): 17 s (bands at 50 k-points) and 21 s (bands at 40 k-points) on 4 vCPUs (Intel Xeon).", "Together these used 7.1 vCPU-minutes."]}}